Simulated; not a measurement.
{"formula": "Mg5AgGa6", "space_group": "Immm", "property": "electric field gradients and quadrupole couplings", "method": {"name": "r²SCAN", "program": "dft", "known_error": "In our tests on 74 crystals, 83 quadrupole couplings of various elements lay typically 10% from the measured ones, and within 25% four times in five, though small ones can be far off."}, "notes": ["The gradients are for atoms at rest. Vzz is the tensor's principal value of largest size. A coupling is the size of eQVzz/h, for the isotope's tabulated quadrupole moment Q (Stone, IAEA, INDC(NDS)-0833, 2021). A site's number counts its element's sites in the structure's order."], "caution": "Some of these results are doubtful; see the notes after them.", "structure": {"cell": {"a": 4.204, "b": 8.22, "c": 12.577}, "sites": [["Mg", "2a", 0, 0, 0], ["Mg", "4i", 0, 0, 0.3443], ["Mg", "4j", 0.5, 0, 0.1702], ["Ag", "2d", 0.5, 0, 0.5], ["Ga", "4h", 0, 0.2572, 0.5], ["Ga", "8l", 0, 0.2474, 0.1665]], "relaxed_in": "r²SCAN", "starting_structure": "a calculated one from the Alexandria database"}, "values": {"sites": {"Mg1": {"Vzz_1e21_V_per_m2": 0.04, "asymmetry": 0.6, "isotope": "25Mg", "quadrupole_coupling_size_MHz": 0.2, "highest_NQR_line_MHz": 0.057}, "Mg2": {"Vzz_1e21_V_per_m2": 0.14, "asymmetry": 0.28, "isotope": "25Mg", "quadrupole_coupling_size_MHz": 0.68, "highest_NQR_line_MHz": 0.201}, "Mg3": {"Vzz_1e21_V_per_m2": -0.1, "asymmetry": 0.27, "isotope": "25Mg", "quadrupole_coupling_size_MHz": 0.463, "highest_NQR_line_MHz": 0.137}, "Ag": {"Vzz_1e21_V_per_m2": -1.85, "asymmetry": 0.54}, "Ga1": {"Vzz_1e21_V_per_m2": -2.57, "asymmetry": 1.0, "isotope": "69Ga", "quadrupole_coupling_size_MHz": 10.6, "highest_NQR_line_MHz": 6.13}, "Ga2": {"Vzz_1e21_V_per_m2": -3.75, "asymmetry": 0.45, "Vzz_axis": "at 28° to its shortest bond (to Mg)", "isotope": "69Ga", "quadrupole_coupling_size_MHz": 15.5, "highest_NQR_line_MHz": 8.01}}}, "ground_state": {"method": "r²SCAN", "program": "dft", "energy_above_hull_meV_per_atom": 67, "magnetic_order": "none"}, "notes_on_the_results": {"notes": ["At Ga1, a coarser mesh of k-points changes the gradient by 19%.", "At Ga2, a coarser mesh of k-points changes the gradient by 12%.", "By Löwdin's projections, Ga1's p orbital along the axis of Vzz holds 1.08 electrons, and the two across it 0.82 each on average; Ga2's p orbital along the axis of Vzz holds 1.10 electrons, and the two across it 0.82 each on average. These counts move charge from anions to cations, so they compare only between sites with like neighbours, and to about 0.03 electron. In our tests such counts followed large changes of a gradient, but not always those of about 10%.", "At Mg1, Mg2, Mg3 and Ag, a coarser mesh of k-points may change the gradient by up to a quarter, or by 0.04 × 10²¹ V/m² where it is small.", "Where the asymmetry is near 1, Vzz's sign and axis say little."]}, "run_times": {"this_property": ["r²SCAN single point with electric field gradients (12 atoms, 864 k-points): 15 s on 16 vCPUs (Intel Xeon).", "r²SCAN single point with electric field gradients (12 atoms, 400 k-points): 51 s on 4 vCPUs (Intel Xeon).", "r²SCAN single point (12 atoms, 400 k-points): 71 s on 4 vCPUs (Intel Xeon).", "Together these used 12 vCPU-minutes."]}}